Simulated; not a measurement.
{"formula": "Na2LaHoTe4", "space_group": "P2/m", "property": "refractive index and optical absorption", "method": {"name": "r²SCAN+rVV10 by independent particles, moved to HSE06's gap, without excitons, local fields, phonons or spin–orbit coupling", "program": "our DFT code", "known_error": "We have no test with 4f electrons held in the core, and in our tests on 54 other crystals with direct gaps over 1.2 eV, it missed the refractive index measured below the gap by 3% on average."}, "notes": ["If p, d or f levels of Te form a band edge, spin–orbit coupling mixes them, which can brighten a weak or forbidden transition, though not one that parity forbids, and can shrink the spread between polarisations. The 4f electrons of Ho are held in the core, so every transition from or to them is missing, and the real crystal can absorb light below these onsets. r²SCAN+rVV10 misplaces the f levels of La, so the transitions from or to them are unreliable.", "The onsets share the error of HSE06's gap. In our tests on six semiconductors with 4f electrons in the core, HSE06's gap was narrower than the measured one, mostly an edge of absorption, by 0.35 eV on average and by up to 0.6.", "The remaining notes are on the crystal's structure and ground state.", "Ho is calculated as trivalent, with its 4f electrons held in the core, so their moment and levels are left out. Its PAW file is pslibrary's, regenerated with an added f projector that was set by agreement with VASP.", "The gap in r²SCAN+rVV10 is typically 20 to 30% too narrow, by our tests.", "With spin–orbit coupling a gap in r²SCAN+rVV10 is usually too narrow, so it needn't be nearer the real one than the gap without.", "The ground state's values with spin–orbit coupling are our DFT code's without it, plus the changes that VASP finds in r²SCAN, since our DFT code can't add it with our PAW files that hold 4f electrons in the core."], "caution": "Some of these results are doubtful; see the notes after them.", "values": {"refractive_index_at_long_wavelengths": 2.61, "electronic_permittivity": 6.8, "refractive_index_at_589_nm": 2.96, "refractive_index_at_589_nm_by_polarisation": {"perpendicular to the ab plane": 2.77, "along b": 3.04, "along a": 3.06}, "birefringence_at_long_wavelengths": 0.163, "birefringence_at_589_nm": 0.288, "abbe_number": null, "onset_of_direct_absorption_at_1_per_μm_eV": 2.69, "onset_above_band_gap_eV": 0.8, "onset_of_direct_absorption_at_10_per_μm_eV": 2.83, "direct_absorption_at_589_nm_per_μm": 0.029, "efficiency_of_an_ideal_solar_cell_0.5_μm_thick_by_direct_absorption_percent": 7.1}, "structure": {"cell": {"a": 7.79, "b": 4.489, "c": 7.856, "beta": 109.24}, "sites": [["Na", "1a", 0, 0, 0], ["Na", "1e", 0.5, 0.5, 0], ["La", "1f", 0, 0.5, 0.5], ["Ho", "1g", 0.5, 0, 0.5], ["Te", "2m", 0.2595, 0, 0.743], ["Te", "2n", 0.2655, 0.5, 0.2634]], "relaxed_in": "r²SCAN+rVV10", "starting_structure": "a calculated one from the Alexandria database"}, "ground_state": {"method": "r²SCAN+rVV10", "program": "our DFT code", "energy_above_hull_meV_per_atom": 9, "magnetic_order_without_4f_moments": "none"}, "notes_on_the_results": {"notes": ["Every transition is moved up by 0.28 eV, which makes the least direct gap 1.90 eV, as in HSE06. That is also its band gap, to within 0.02 eV.", "The transition across r²SCAN+rVV10's least direct gap, at Γ, is weak: its Kane energy 2|p|²/m is 0.02 eV, as a mean over polarisations. That is summed over the 2 transitions within about 0.03 eV of the lowest. The first transition at that point whose mean Kane energy is 1 eV or more lies 0.96 eV higher.", "Direct absorption that is under 1 per μm, but can still matter in a thick piece, begins at the least direct gap of 1.90 eV.", "Some polarisation reaches 1 per μm at 2.66 eV, and at 2.77 eV all of them do, a spread of 0.11 eV. The first polarisation lies along b and the last at 5° from c, 90° apart.", "Up to 9 eV, the mean ε₂, smoothed by 0.1 eV, has peaks of 13 at 3.1 eV and 11 at 5.5 eV.", "Light of 589 nm lies above the direct gap, so the index there is the real part of a complex one, which we haven't tested and which can change fast with the wavelength. The mean index rises by 0.4580 from 656 to 486 nm, for an Abbe number of 4.3, which doesn't count, since the crystal absorbs at or near those wavelengths.", "Sunlight (AM1.5G) offers 17.2 mA/cm² above the band gap of 1.89 eV, of which a film 500 nm thick on a mirror, with no reflection at its front, absorbs 4.9. With only the radiative loss of a perfect absorber with that gap, a film's efficiency would be 7.1%.", "Spin–orbit coupling, which is left out, narrows the least direct gap by an estimated 0.27 eV, and may move the onsets by as much. The absorption at 589 nm could then be much stronger.", "The remaining notes are on the crystal's structure and ground state.", "The ground state's band edges weren't searched for again with spin–orbit coupling, so its gap with that may be too wide."]}, "run_times": {"this_property": ["Our DFT code, HSE06 single point with band energies (8 atoms, 45 k-points, bands at 7 k-points): 3.2 min on 16 vCPUs (Intel Xeon).", "Our DFT code, r²SCAN+rVV10 single point with independent-particle optics (8 atoms, 60 k-points, 30-point k-mesh for the optics, 115 bands, k·p interpolation between the k-points): 96 s on 4 vCPUs (Intel Xeon).", "Our DFT code, r²SCAN+rVV10 single point with independent-particle optics (8 atoms, 60 k-points, 1 k-point for the optics, 34 empty bands): 46 s on 4 vCPUs (Intel Xeon).", "Together these used 61 vCPU-minutes."]}}